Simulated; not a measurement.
{"formula": "Y2Pd4ZnGe3", "space_group": "P-4m2", "property": "orbital make-up of the electronic states", "method": {"name": "r²SCAN, with Löwdin's projections of the states", "program": "our DFT code", "known_error": "In our tests on 61 crystals, our DFT code and VASP agreed within 0.05 eV on a centre and 1 point on a share nine times in ten, but another choice of orbitals often changes a share by 10 to 60% of itself, and typically moves a centre by 0.1 eV, or by 0.3 for an early metal's d and 0.7 for a metal's p."}, "notes": ["Our DFT code projects the states on free atoms' orbitals, made orthogonal by Löwdin's method, and our own script averages over energy, so counts and shares are approximate.", "A shell's centre is the mean energy of the middle 80% of its filled states, over all its element's atoms, and its marks are the means around their 10% and 90% points. Its count includes its share of the bonds, so a formally empty shell has one too.", "In our tests against measurement (in arXiv:1505.05245 and arXiv:2007.11150), r²SCAN put the d states of Zn and Cd 1.6 to 3.2 eV too high.", "Energies are from the Fermi level, and states are counted down to −12 eV, or −17 for Y 4d, Zn 3d, Ge 4s and Ge 4p. A shell may have gaps between its marks, so its centre is a mean and needn't be a level. Weight in a distant band can pull a mark far out, and the centre too.", "Densities of states are of both spins, and are converged to about 5%, except beside narrow peaks and in dips. Those at the Fermi level are averaged over about 0.1 eV, so beside a steep edge they take in its tail.", "The rest of the states lies in shells that aren't named, such as most elements' outer s, or in no orbital, as between the atoms. Most metals' empty p shells aren't projected on, so their neighbours' counts and shares take in part of that weight.", "The d shell of Y is wide enough to take in part of the neighbours' states, so its weight in the filled states and at the Fermi level can be too high."], "values": {"filled_shells": {"Y 4d": {"electrons_per_atom": 2.0, "centre_eV": -2.37, "lower_mark_eV": -7.2, "upper_mark_eV": -0.2}, "Pd 4d": {"electrons_per_atom": 9.3, "centre_eV": -3.69, "lower_mark_eV": -5.3, "upper_mark_eV": -2.1}, "Zn 3d": {"electrons_per_atom": 10.0, "centre_eV": -7.43, "lower_mark_eV": -7.5, "upper_mark_eV": -6.8}, "Ge 4s": {"electrons_per_atom": 1.4, "centre_eV": -9.17, "lower_mark_eV": -10.3, "upper_mark_eV": -3.3}, "Ge 4p": {"electrons_per_atom": 3.1, "centre_eV": -3.3, "lower_mark_eV": -5.7, "upper_mark_eV": -0.5}}, "states_at_the_fermi_level_per_eV_per_atom": 0.46, "mean_states_per_eV_per_atom_in_ranges_from_the_fermi_level": {"−1.5 to 0 eV": 0.51, "−0.3 to 0 eV": 0.57, "0 to 0.3 eV": 0.46, "0 to 1.5 eV": 0.38}, "shares_at_the_fermi_level_percent": {"Y 4d": 31, "Ge 4p": 29, "Pd 4d": 24, "Ge 4s": 2, "the rest": 14}, "states_at_the_fermi_level_per_eV_per_atom_of_its_element": {"Y 4d": 0.72, "Pd 4d": 0.28, "Zn 3d": 0.011, "Ge 4s": 0.027, "Ge 4p": 0.44}}, "structure": {"cell": {"a": 4.195, "c": 10.315}, "sites": [["Y", "2g", 0, 0.5, 0.2506], ["Pd", "1a", 0, 0, 0], ["Pd", "1b", 0.5, 0.5, 0], ["Pd", "2g", 0, 0.5, 0.6328], ["Zn", "1c", 0.5, 0.5, 0.5], ["Ge", "1d", 0, 0, 0.5], ["Ge", "2g", 0, 0.5, 0.8656]], "relaxed_in": "r²SCAN", "starting_structure": "a calculated one from the Alexandria database"}, "ground_state": {"method": "r²SCAN", "program": "our DFT code", "energy_above_hull_meV_per_atom": 50, "magnetic_order": "none"}, "notes_on_the_results": {"notes": ["Within 1.5 eV of the Fermi level the density of states, per eV and atom and averaged over about 0.1 eV, is highest (0.72) at −0.40 eV. It stays above half of that from −1.63 to +0.68 eV, which reaches beyond those 1.5 eV. Within 1.5 eV of the Fermi level it is lowest (0.29) at +1.05 eV."]}, "run_times": {"this_property": ["Our DFT code, r²SCAN single point with density of states (10 atoms, 324 k-points, 1,792-point k-mesh for the density of states): 35 s on 16 vCPUs (AMD EPYC)."]}}